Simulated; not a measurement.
{"formula": "Ag2In2GeSe6", "space_group": "Cc", "property": "an insulator's quasiparticle gap, as photoemission measures it", "method": {"name": "G₀W₀, starting from the crystal as relaxed in r²SCAN+rVV10", "program": "dft", "settings": {"start": "r²SCAN"}, "as_run": ["G₀W₀ from r²SCAN, by the DFT code, on the structure that r²SCAN+rVV10 relaxed in the DFT code, with the screening's full dependence on frequency and without spin–orbit coupling or phonons."], "by_quantity": ["band gap, least direct gap: G₀W₀ from r²SCAN"], "in_general": "One step of many-body perturbation theory corrects a starting functional's band edges for screened exchange and correlation. Excitons, phonons and spin–orbit coupling, which usually lower absorption edges, are left out. Started from r²SCAN it averaged 0.1 eV above 24 simple solids' measured gaps, and started from HSE06 0.3, scattering by 0.2. From r²SCAN, shallow filled d levels left gaps too narrow, by 1.4 eV in CuCl and 0.5 in ZnO, probably partly because our basis is incomplete. The DFT code calculates the quasiparticle levels. Our own scripts extrapolate them in plane waves and k-points, interpolate the corrections onto the crystal's denser bands, and for heavy atoms may estimate spin–orbit coupling from its effect in r²SCAN."}, "notes": ["G₀W₀ from r²SCAN, by the DFT code, on the structure that r²SCAN+rVV10 relaxed in the DFT code, with the screening's full dependence on frequency and without spin–orbit coupling or phonons."], "values": {"band_gap_by_G₀W₀_from_r²SCAN_in_eV": 1.49, "least_direct_gap_by_G₀W₀_from_r²SCAN_in_eV": 1.49, "excess_of_the_least_direct_gap_over_the_band_gap_by_G₀W₀_from_r²SCAN_in_eV": 0}, "structure": {"cell": {"a": 12.758, "b": 7.512, "c": 12.707, "beta": 109.69}, "sites": [["Ag", "4a", 0, 0.0906, 0], ["Ag", "4a", 0.2044, 0.2883, 0.6659], ["In", "4a", 0.0231, 0.4051, 0.3102], ["In", "4a", 0.3406, 0.0632, 0.0084], ["Ge", "4a", 0.2747, 0.2364, 0.2502], ["Se", "4a", 0.0135, 0.2612, 0.4942], ["Se", "4a", 0.1953, 0.0082, 0.8072], ["Se", "4a", 0.1967, 0.2666, 0.0567], ["Se", "4a", 0.2305, 0.4863, 0.3374], ["Se", "4a", 0.3941, 0.2347, 0.6217], ["Se", "4a", 0.4674, 0.2455, 0.2949]], "relaxed_in": "r²SCAN+rVV10", "starting_structure": "a measured one from the Crystallography Open Database"}, "notes_on_the_results": {"notes": ["Band gap by G₀W₀: 1.49 eV, direct, at Γ.", "In r²SCAN without rVV10, G₀W₀'s two edge states lie 0.81 eV apart. With bare exact exchange in place of r²SCAN's exchange and correlation they would lie 7.0 eV apart, so screening takes back 5.5 eV. The quasiparticles' weights Z are 0.76 at the top and 0.79 at the bottom.", "Convergence: 24 k-points, with the screening and the empty bands cut off at 100 eV, give an unconverged 1.32 eV. Extrapolating the mesh, from 9 and 24 points, changes that by +0.04 eV. Extrapolating the basis, by runs with harder PAW files and cutoffs of up to 260 eV on a coarser mesh, and by a remainder that is fitted to higher cutoffs in small cells, changes it by +0.13 eV. The numerical error is about ±0.06 eV, mostly from the basis."], "on_the_method": {"caveats": ["The numerical error is about ±0.06 eV, mostly from the basis."], "uncertainty_of_the_calculation": {"band gap": "0.06 eV"}}}, "run_times": {"this_calculation": ["G₀W₀@r²SCAN quasiparticle energies with their ground state, 3 runs (22 atoms): from 47 s (4 k-points, 1,476 bands, 100 eV screening cutoff) to 2.0 min (2 k-points, 2,949 bands, 165 eV screening cutoff) on 16 vCPUs (Intel Xeon), summing to 4.3 min.", "G₀W₀@r²SCAN quasiparticle energies with their ground state, 2 runs (22 atoms, 2 k-points): 43 s (1,476 bands, 100 eV screening cutoff) and 1.9 min (1,591 bands, 105 eV screening cutoff) on 4 vCPUs (AMD EPYC).", "G₀W₀@r²SCAN quasiparticle energies with their ground state, 2 runs (22 atoms): 2.3 min (24 k-points, 1,476 bands, 100 eV screening cutoff) and 3.8 min (2 k-points, 5,647 bands, 260 eV screening cutoff) on 60 vCPUs (AMD EPYC).", "r²SCAN+rVV10 single point with band energies, 2 runs (22 atoms, 48 k-points): 18 s (bands at 5 k-points) and 27 s (bands at 3 k-points) on 16 vCPUs.", "r²SCAN single point (22 atoms, 18 k-points): 42 s on 4 vCPUs (AMD EPYC).", "r²SCAN single point (22 atoms, 75 k-points): 28 s on 16 vCPUs (AMD EPYC).", "r²SCAN single point with band energies, 2 runs (22 atoms, 48 k-points): 23 s (bands at 5 k-points) and 80 s (bands at 87 k-points) on 16 vCPUs (AMD EPYC).", "r²SCAN+SOC single point with band energies (22 atoms, 30 k-points, with a search for the band edges over many further k-points): 92 s on 16 vCPUs (AMD EPYC).", "Together these used 8.7 vCPU-hours."]}}